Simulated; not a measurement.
{"formula": "As", "space_group": "R-3m", "property": "relaxed structure and ground state", "method": {"name": "r²SCAN+D4", "program": "dft", "in_general": "The crystal is relaxed with density functional theory in a plane-wave PAW code, using r²SCAN+D4, with spin. That is r²SCAN, a meta-GGA functional, with the D4 correction for dispersion forces. DFT starts from a learned potential's guess (PET-MAD or PET-OMat) where that lies near the starting structure, and from the starting structure too where the guess goes far. A few collinear magnetic orders are tried wherever a moment survives, and the relaxation keeps the starting symmetry unless such an order lowers it. All this is at 0 K, for perfectly ordered crystals, without zero-point energy, spin–orbit coupling or a Hubbard U. D4 adds an attraction between pairs of atoms, whose strength goes by their elements, their numbers of neighbours and their estimated charges, and a term for triples. For many elements the pairs' strength can change abruptly with the number of neighbours, which put steps of up to 40 meV per atom in the energies of their measured crystals as we scaled the cells. Such steps turned up with Be, Na, Mg, K, Ca, Cr, Mn, Fe, Co, Ni, Rb, Sr, Tc, Ru, Pd, In, Sn, Cs, Ba, Eu, Re, Os, Tl and Pb, though seldom with some of them. Smaller ones, of up to about 7 meV per atom, also turned up with some of the other elements, most often Mo and W."}, "notes": ["Formation energy: 0.000 eV per atom, from grey As (space group R-3m)."], "structure": {"cell": {"a": 3.751, "c": 10.863}, "sites": [["As", "6c", 0, 0, 0.2253]], "relaxed_in": "r²SCAN+D4", "starting_structure": "a measured one from the Crystallography Open Database", "before_relaxation": {"space_group": "R-3m", "cell": {"a": 3.76, "c": 10.547}, "sites": [["As", "6c", 0, 0, 0.2271]]}}, "values": {"volume_Å3_per_atom": 22.06, "density_g_per_cm3": 5.64, "formation_energy_eV_per_atom": 0.0, "band_gap_eV": 0.0, "magnetic_order": "none"}, "measured": ["Measured at 299 K: a = 3.760 Å and c = 10.547 Å (Schiferl and Barrett, Journal of Applied Crystallography, 1969; COD 9009652). The relaxed volume is 2.5% larger. In the measured cell, the relaxed fractional coordinates put every atom within 0.02 Å of its measured place."], "notes_on_the_results": {"notes": ["Relaxed As: space group R-3m, 2 atoms in the primitive cell, 22.06 Å³ per atom, 5.64 g/cm³", "Neighbours: As has 3 As at 2.51 Å.", "The strongest bonds, judged by their lengths, form layers, and the shortest contact between those is As–As at 3.19 Å.", "DFT ends in this structure both from the starting structure and from a learned potential's guess.", "Magnetism: no moments survive from a start with parallel spins.", "Band gap (r²SCAN+D4): none, as the valence and conduction bands overlap, by at least 0.63 eV. The density of states at the Fermi level, averaged over about 0.1 eV, is 0.10 per eV per atom."]}, "run_times": {"this_calculation": ["r²SCAN+D4 single point, 2 runs (2 atoms, spin-polarised): 3 s (196 k-points) and 7 s (6×6×6 k-mesh) on 4 vCPUs.", "r²SCAN+D4 relaxation, 4 runs (2 atoms): from 13 s (800 k-points, 5 steps) to 93 s (2,048 k-points, 19 steps) on 4 vCPUs, summing to 2.4 min.", "r²SCAN+D4 relaxation (2 atoms, 5,488 k-points, 8 steps): 14 s on 16 vCPUs (AMD EPYC).", "r²SCAN+D4 single point with band energies, 4 runs (2 atoms, 11×11×11 k-mesh): from 2 s (bands at 26 k-points) to 12 s (bands at 1,852 k-points) on 4 vCPUs, summing to 25 s.", "Together these used 16 vCPU-minutes."]}}